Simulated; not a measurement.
{"formula": "K2Co(H2P2O7)2·2H2O", "space_group": "P-1", "property": "lattice thermal conductivity", "of": {"temperature_K": 600}, "method": {"name": "the phonons' Boltzmann equation with three-phonon, four-phonon and isotope scattering but none by spins, and wave-like tunnelling between branches, on forces from r²SCAN+U", "program": "The DFT code, phono3py 4.13 and FourPhonon 1.3, with our own scripts for the force constants", "known_error": "In our tests near 300 K, some in PBEsol, crystals that were too anharmonic for this method or had imaginary modes came out at 0.3 to 4 times the measured value."}, "notes": ["The forces are those of the ferromagnetic state that was calculated, at 0 K. Heat that the spins carry is left out, and so is their scattering of phonons. That scattering would lower the lattice's part, above all where the spins are disordered. In our test at 300 K, MnF₂, MnO and MnTe, and NiO and Fe₂O₃ with a U, came out at 0.7 to 1.4 times their measured conductivities, but Cr₂O₃ at 3.4 times.", "An element's sites are numbered in the order in which the structure lists them.", "Wavevectors q are in the reciprocal axes of the conventional cell.", "The remaining notes are on the crystal's structure and ground state.", "In our tests on oxides, the gap in r²SCAN with a U missed measured ones by 0.5 eV on average, and was about as often too wide as too narrow.", "r²SCAN+U can choose the wrong magnetic order, or give one to a crystal that really has none."], "caution": "Some of these results are doubtful; see the notes after them.", "values": {"conductivity_W_per_m_K": null}, "structure": {"cell": {"a": 6.84, "b": 7.387, "c": 7.556, "alpha": 80.02, "beta": 72.37, "gamma": 82.78}, "sites": [["K", "2i", 0.3881, 0.7586, 0.2001], ["Co", "1a", 0, 0, 0], ["H", "2i", 0.1272, 0.1761, 0.6424], ["H", "2i", 0.1124, 0.3143, 0.7838], ["H", "2i", 0.2501, 0.4513, 0.0308], ["H", "2i", 0.4477, 0.2267, 0.4277], ["P", "2i", 0.1786, 0.2226, 0.2558], ["P", "2i", 0.2499, 0.6863, 0.74], ["O", "2i", 0.0496, 0.2086, 0.7668], ["O", "2i", 0.063, 0.7345, 0.6469], ["O", "2i", 0.2075, 0.1024, 0.1071], ["O", "2i", 0.2424, 0.8215, 0.8694], ["O", "2i", 0.2411, 0.487, 0.8308], ["O", "2i", 0.2655, 0.1447, 0.4157], ["O", "2i", 0.2669, 0.4141, 0.1631], ["O", "2i", 0.4345, 0.7092, 0.5585]], "relaxed_in": "r²SCAN+U (U = 2.3 eV on Co)", "starting_structure": "a measured one from the Crystallography Open Database"}, "ground_state": {"method": "r²SCAN+U", "program": "dft", "energy_above_hull_meV_per_atom": 0, "magnetic_order": "ferromagnetic", "kind_of_order_is_decided_in_this_method": false}, "notes_on_the_results": {"notes": ["The conductivity isn't settled, since the calculation gives its phonons a mean width of 18.1% of their frequencies, counting none as over 100%, which is too wide for the method, whose limit is 8%. That width may be the method's error, since the crystal has stiff bonds, with phonons up to 3446 cm⁻¹, and where such bonds swing, as in a molecular ion, this method can overstate four-phonon scattering. Without four-phonon scattering, whose calculated rates are unsure once they are so high, the mean width would be 5.9%. The fitted force constants give no imaginary phonon.", "The solution itself came to 1.24 W/(m K), as a mean over directions. That and the figures below may be far off, and count as no values. In our tests, crystals that were too anharmonic mostly came out at 0.4 to 0.9 times their measured conductivities, but CuI at 4 times. The force constants were fitted to the forces in 142 randomly displaced supercells, with Born charges found by perturbation theory with PBEsol+U, on the crystal as relaxed in that, with a U of 3.32 eV on Co.", "By direction, the solution came to 1.31 W/(m K) along a, 1.19 along b and 1.44 along c, and its principal values are 0.91, 1.20 and 1.61. The lowest lies 39° from the normal to a and c.", "The heat capacity is 2.73 MJ/(m³ K). In displacements as large as classical thermal motion's, the cubic forces are 22% of the harmonic ones. The strongest bonds set that figure, which says little of a loosely held atom. Over all the modes, most of which carry little heat, the phonons' widths are on average 18.1% of their frequencies, and would be 5.9% without four-phonon scattering. Four-phonon collisions make 43% of the scattering of those that carry the heat.", "Half of the heat is carried by phonons below 47 cm⁻¹, and nine tenths below 412, in a spectrum that reaches 3446 and whose widest gap runs from 1672 to 2541. Half is carried by free paths of over 2.2 nm, in modes that hold 0.78% of the heat capacity. Half is carried by phonons that are faster than 2.0 km/s, and half by those that live longer than 0.91 ps. These medians follow whichever modes still carry the heat, so more scattering can raise them.", "By frequency, in steps of 100 cm⁻¹ from zero, the shares of the heat are 74, 9, 4, 4, 3, 2 and 0%, with 5% above 700. By branch, counted from the lowest at each wavevector, the first 6 carry 21, 27, 17, 2, 2 and 1%, and the other 87 together 30%.", "These are the 8 modes with the largest shares of the heat on this mesh of 175 wavevectors, each with its number of equivalent wavevectors, its frequency, speed and lifetime, and their joint share: branch 3 at q = (1/7, 0, 0), ×2, 34 cm⁻¹, 4.5 km/s, 2.1 ps, 3.4%; branch 1 at q = (1/7, 0, 0), ×2, 14 cm⁻¹, 2.0 km/s, 8.0 ps, 2.6%; branch 2 at q = (1/7, 0, 0), ×2, 17 cm⁻¹, 2.8 km/s, 4.1 ps, 2.5%; branch 2 at q = (0, 1/5, 0), ×2, 19 cm⁻¹, 2.1 km/s, 5.0 ps, 2.5%; branch 3 at q = (0, 0, 1/5), ×2, 43 cm⁻¹, 4.0 km/s, 1.5 ps, 2.4%; branch 2 at q = (1/7, 0, 1/5), ×2, 34 cm⁻¹, 3.3 km/s, 2.0 ps, 2.2%; branch 3 at q = (1/7, 1/5, 0), ×2, 47 cm⁻¹, 3.9 km/s, 1.4 ps, 1.9%; branch 3 at q = (0, 1/5, 0), ×2, 39 cm⁻¹, 3.2 km/s, 1.7 ps, 1.9%. The modes nearest Γ also stand for the longer waves that the mesh misses, so their shares, and those of the lowest frequencies, depend on the mesh. The four-phonon rates are sampled at random, so the lifetime and share of a mode that is scattered mostly that way can be far off.", "It would be 21% higher without four-phonon scattering, the same with one isotope of each element, and the same by relaxation times, which treat every collision as resisting the flow. Tunnelling between modes gives 80% of it, or 1.00 W/(m K), which is left out of the shares of the heat above. Our own correction for the longest sound waves, which phono3py's mesh samples poorly, gives 3% of the conductivity. In grains of 100 nm, whose walls scatter every phonon, it is 1.23 W/(m K), or 99% as much. That includes 1.00 W/(m K) of tunnelling, which was calculated again with the walls' scattering added to the modes' widths. Of the heat in those grains, tunnelling aside, half is carried below 48 cm⁻¹ and nine tenths below 415, and the lowest three branches carry 65%. With tunnelling, the conductivity within such a grain is 1.30 W/(m K) along a, 1.18 along b and 1.43 along c. Tunnelling isn't calculated again for the mean values without four-phonon scattering and with one isotope of each element, but is held at 1.00 W/(m K).", "By the fitted force constants, the lowest optical mode at Γ is 56 cm⁻¹, with 66% of its kinetic energy on O (12% on O6 and 11% on O7) and 30% on P (17% on P1 and 14% on P2); and the lowest mode of the waves that double the cell, at q = (0, 0, 1/2), is 29 cm⁻¹, with 46% of its kinetic energy on O, 22% on P (11% on P1 and 11% on P2), 17% on K and 13% on Co. Under 40 cm⁻¹ the fit can be off by tens of cm⁻¹, and can hide a weak instability. A mode can be low because its atoms are heavy, so these shares needn't show which atom is held most loosely.", "At 600 K its phonons are strongly damped. Heat then also shifts their frequencies, which is left out, and can change the value by a third or more. The widths and the four-phonon share may be too high, and the conductivity too low, since the crystal has stiff bonds, with phonons up to 3446 cm⁻¹, and where such bonds swing, as in a molecular ion, this method can overstate four-phonon scattering. Hydrogen's zero-point motion is large, and its effect on the force constants is left out. In our test, r²SCAN gave LiH 1.5 times its measured conductivity, and NaH 3 times a pressed pellet's.", "A separate calculation of its harmonic spectrum, by frozen waves, found no imaginary mode at its own wavevectors.", "The remaining notes are on the crystal's structure and ground state.", "The magnetic order is undecided, since the lowest states are too close to rank with confidence."]}, "run_times": {"this_property": ["Drawing of randomly displaced supercells: 5 s on 4 vCPUs (AMD EPYC).", "r²SCAN+U single point, 146 runs (spin-polarised): from 18 s (93 atoms, 4 k-points) to 6.9 min (124 atoms, 4 k-points) on 16 vCPUs, summing to 2.8 h.", "PBEsol+U single point, 3 runs (31 atoms, spin-polarised): from 13 s (36 k-points) to 24 s (120 k-points) on 16 vCPUs (Intel Xeon), summing to 52 s.", "PBEsol+U search for the lowest filling of the orbitals (31 atoms, 8 k-points, spin-polarised, light settings): 69 s on 4 vCPUs (Intel Xeon).", "PBEsol+U relaxation (31 atoms, 36 k-points, spin-polarised, 10 steps): 50 s on 16 vCPUs (Intel Xeon).", "PBEsol+U single point with band energies, 2 runs (31 atoms, 120 k-points, spin-polarised): 30 s (bands at 57 k-points) and 50 s (bands at 126 k-points) on 16 vCPUs (Intel Xeon).", "PBEsol+U DFPT permittivity and Born charges with their ground state (31 atoms, 36 k-points, further k-points of its own for the field's response, spin-polarised): 2.6 min on 16 vCPUs (Intel Xeon).", "phono3py and FourPhonon, phonon Boltzmann transport with three-phonon scattering and randomly sampled four-phonon processes, after a fit of force constants to given forces (31 atoms, 175 three-phonon q-points): 34 min on 32 vCPUs (Intel Xeon).", "Together these used 65 vCPU-hours."]}}